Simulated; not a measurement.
{"formula": "Ca5La", "space_group": "P-6m2", "property": "electric field gradients and quadrupole couplings", "method": {"name": "r²SCAN", "program": "dft", "known_error": "In our tests on 74 crystals, none a known magnet or with a U, 83 quadrupole couplings lay typically 10% from the measured ones, but small ones can be far off, and in four salts with nearly degenerate d orbitals Fe's Mössbauer splittings were mostly 1.6 to 3 times too large."}, "notes": ["The gradients are those of the magnetic state, whose order, uneven filling of the orbitals or slight distortion can give a site a gradient or an asymmetry that the structure's symmetry forbids.", "The remaining notes are on the crystal's structure and ground state.", "r²SCAN can give a metal moments that are too large, or that the real one lacks, and can choose the wrong order."], "caution": "Some of these results are doubtful; see the notes after them.", "values": {"sites": null}, "structure": {"cell": {"a": 3.918, "c": 19.189}, "sites": [["Ca", "1a", 0, 0, 0], ["Ca", "2g", 0, 0, 0.336], ["Ca", "2h", "1/3", "2/3", 0.1673], ["La", "1d", "1/3", "2/3", 0.5]], "relaxed_in": "r²SCAN", "starting_structure": "a calculated one from the Alexandria database"}, "ground_state": {"method": "r²SCAN", "program": "dft", "energy_above_hull_meV_per_atom": 5, "magnetic_order": "antiferromagnetic"}, "notes_on_the_results": {"notes": ["The gradients are for atoms at rest. Vzz is the tensor's principal value of largest size, in 10²¹ V/m², and η its asymmetry. C_Q is the size of eQVzz/h, for ¹³⁹La, which has spin 7/2 and Q = +206 mb (Stone, IAEA, INDC(NDS)-0833, 2021). A site's number counts its element's sites in the structure's order. None is given as a value, since a gradient at La didn't settle.", "The gradient at La didn't settle, since its Vzz of about +0.16 changes by 0.05 on a coarser mesh of k-points.", "Vzz at other sites: Ca1 +0.05, Ca2 −0.19, Ca3 −0.24.", "At another element's site that isn't called unsure, a coarser mesh of k-points may change the gradient by up to a quarter, or by 0.04 × 10²¹ V/m² where it is small."]}, "run_times": {"this_property": ["r²SCAN single point with electric field gradients, 2 runs (12 atoms, spin-polarised): 3.3 min (512 k-points) and 4.7 min (338 k-points) on 16 vCPUs (AMD EPYC)."]}}